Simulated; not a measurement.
{"formula": "RbMgUCl6", "space_group": "P-31c", "property": "band gap", "method": {"name": "HSE06, without phonons or spin–orbit coupling", "program": "dft", "known_error": "We have no test on such magnets, and in our tests on four magnetic dioxides of actinides HSE06 missed the measured gap by 0.3 eV on average."}, "notes": ["Spin–orbit coupling, which is left out, splits a partly filled f shell, and may change this gap markedly.", "The remaining notes are on the crystal's structure and ground state.", "The ground state's moments on uranium are the spins alone, without the orbital moments that spin–orbit coupling brings. The real moments on uranium, and their order, may be quite different, or they may vanish.", "r²SCAN+U can choose the wrong magnetic order, or give one to a crystal that really has none."], "caution": "The crystal's structure or ground state is in some doubt; see the notes after the results.", "structure": {"cell": {"a": 6.939, "c": 14.219}, "sites": [["Rb", "2b", 0, 0, 0], ["Mg", "2c", "1/3", "2/3", 0.25], ["U", "2d", "2/3", "1/3", 0.25], ["Cl", "12i", 0.0275, 0.3843, 0.1458]], "relaxed_in": "r²SCAN+U (U = 1 eV on uranium)", "starting_structure": "a calculated one from the Alexandria database"}, "values": {"band_gap_eV": 3.21, "gap_type": "direct", "valence_top_at": "Γ", "conduction_bottom_at": "Γ", "least_direct_gap_eV": 3.21, "band_gap_with_spin_orbit_eV": null, "sizes_of_the_largest_moments_within_atomic_spheres_μB": {"U": 2.72}}, "ground_state": {"method": "r²SCAN+U", "program": "dft", "energy_above_hull_meV_per_atom": 41, "band_gap_eV": 2.56, "band_gap_with_spin_orbit_eV": 2.28, "magnetic_order": "ferromagnetic", "kind_of_order_is_decided_in_this_method": false}, "notes_on_the_results": {"notes": ["Both edges belong to the majority spin.", "HSE06 with spin–orbit coupling isn't set up here for magnets. The change that the coupling makes in r²SCAN+U would leave a gap of 2.92 eV, but what it does to this partly filled shell there needn't hold in HSE06.", "The remaining notes are on the crystal's structure and ground state.", "The magnetic order is undecided, since the lowest states are too close to rank with confidence."]}, "run_times": {"this_property": ["HSE06 single point with band energies (18 atoms, 18 k-points, bands at 5 k-points, spin-polarised): 8.6 min on 16 vCPUs (Intel Xeon).", "HSE06 single point with band energies (18 atoms, 18 k-points, bands at 5 k-points, spin-polarised): 4.4 min on 32 vCPUs (Intel Xeon).", "PBEsol+U single point, 8 runs (18 atoms, 9 k-points, spin-polarised): 19 s to 5.7 min each on 4 vCPUs, summing to 22 min.", "PBEsol+U search for the lowest filling of the orbitals (18 atoms, 9 k-points, spin-polarised, light settings): 3.2 min on 4 vCPUs (AMD EPYC).", "Together these used 6.3 vCPU-hours."]}}